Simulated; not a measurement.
{"material": "amorphous Si₄₃Se₅₇", "nominal_atomic_percent": {"Se": 57.0, "Si": 43.0}, "how_its_cells_were_made": "A learned potential (a NEP) cooled 6 melts of about 100 atoms (starting temperature 1200 K) at 0.7 K/ps, under 0.3 GPa, and another, PET-MAD, annealed them. VASP, in r²SCAN+rVV10 without spin, then relaxed each glass's atoms and volume at 0 K. The melts were cooled under a load, which was chosen to bring six trial glasses near their measured densities. So fast a quench leaves more disorder than a real glass has, and the composition may really crystallise or unmix.", "cell": "Number 2 of 6. One cell's values scatter about the glass's.", "atoms_in_the_cell": {"Se": 57, "Si": 43}, "structure": {"method": "A learned potential's quench, last relaxed in r²SCAN+rVV10 by our DFT code.", "cubic_cell_side_angstrom": 14.346, "positions_angstrom": {"Se": [[6.91, 12.6, 1.55], [12.54, 1.58, 4.94], [13.14, 4.52, 8.4], [3.27, 12.22, 6.99], [2.94, 11.75, 2.23], [5.67, 10.38, 4.33], [4.53, 1.38, 10.76], [12.82, 8.17, 13.13], [13.78, 9.87, 10.17], [3.79, 4.12, 12.89], [5.02, 1.47, 1.02], [9.8, 12.21, 12.77], [5.67, 6.54, 6.04], [4.33, 4.38, 8.92], [7.36, 3.85, 14.28], [5.48, 7.4, 13.6], [13.91, 12.79, 7.68], [10.69, 7.35, 9.19], [1.51, 2.73, 2.06], [0.59, 10.44, 4.79], [2.25, 1.5, 7.79], [8.03, 12.82, 5.17], [4.07, 8.53, 10.42], [1.33, 14.1, 4.78], [12.53, 7.66, 6.13], [9.42, 8.51, 13.92], [10.93, 10.82, 7.53], [4.01, 12.71, 13.06], [7.55, 0.48, 12.87], [4.89, 0.85, 5.14], [11.03, 1.21, 11.36], [0.89, 6.44, 10.95], [14.11, 13.6, 1.78], [1.61, 8.15, 7.59], [7.43, 6.27, 9.08], [2.05, 9.45, 13.53], [14.26, 4.9, 4.66], [11.73, 4.99, 11.93], [10.58, 0.06, 7.68], [8.46, 2.74, 9.12], [6.62, 9.77, 8.09], [10.66, 4.83, 5.64], [11.3, 12.62, 3.6], [6.79, 13.82, 8.21], [13.38, 12.34, 12.62], [6.68, 11.34, 11.08], [7.24, 7.12, 2.33], [8.57, 3.25, 3.23], [3.5, 8.19, 2.47], [9.21, 10.1, 2.88], [12.52, 9.06, 2.12], [0.07, 2.82, 11.41], [0.72, 6.28, 1.06], [11.15, 5.85, 1.33], [8.93, 8.01, 5.87], [4.4, 4.9, 2.1], [1.52, 0.66, 13.48]], "Si": [[0.14, 7.85, 9.33], [4.11, 9.02, 12.59], [7.46, 11.49, 3.45], [12.24, 3.76, 4.37], [1.17, 12.27, 6.11], [12.32, 2.82, 12.41], [7.14, 7.74, 7.34], [5.42, 10.92, 12.86], [8.73, 0.37, 9.23], [4.3, 2.05, 8.64], [6.21, 4.99, 7.63], [10.58, 8.6, 7.28], [2.53, 11.55, 14.33], [3.07, 0.05, 6.22], [12.7, 6.73, 8.32], [13.62, 4.79, 10.65], [11.45, 9.46, 0.11], [11.64, 11.74, 14.0], [9.53, 14.07, 4.03], [8.86, 1.19, 2.22], [5.09, 3.66, 0.3], [13.17, 10.69, 8.1], [0.67, 12.95, 14.03], [0.09, 4.53, 2.39], [9.17, 3.08, 5.46], [5.51, 3.55, 11.23], [6.54, 9.01, 10.37], [4.61, 10.17, 2.32], [7.23, 1.61, 0.49], [7.47, 3.07, 7.1], [12.36, 2.34, 0.39], [10.69, 0.79, 0.76], [14.25, 9.27, 6.6], [5.96, 1.28, 7.14], [12.23, 4.0, 2.02], [7.98, 9.04, 1.3], [12.97, 7.19, 0.86], [5.13, 6.97, 1.46], [9.81, 0.16, 13.02], [6.27, 10.55, 0.68], [0.15, 1.43, 0.79], [11.79, 13.22, 1.49], [10.41, 1.12, 5.7]]}}, "density": {"method": "The volume that VASP's r²SCAN+rVV10 gave after the learned potential's quench.", "known_error": "It was about 4% under the measured density in 32 chalcogenide glasses and films.", "g_per_cm3": 3.21}, "thermal_conductivity": {"method": "Calculated by the harmonic theory of Allen and Feldman, in r²SCAN+rVV10 without spin, by our plane-wave PAW DFT code. That relaxed the cell's atoms again at its volume, to 0.003 eV/Å, and found its force constants by perturbation theory, at 300 eV and Γ. They were interpolated to 4×4×4 wavevectors, with the long-ranged forces of the Born charges. A mode's diffusivity sums its couplings to the others by the heat flux, and we gave that sum's delta function a Gaussian's standard deviation of 0.56 meV, which is four spacings of the lower half of the modes. The modes have Bose–Einstein statistics, and the structure is frozen at every temperature. Anharmonicity, the long free paths of sound waves, any electrons' heat and a film's interfaces are left out.", "known_error": "It usually reads low, and it failed its check on changes. For about 35 chalcogenide glasses and films at room temperature, it gave a median of about 0.75 of the measured value, and 0.6 to 1.15 for eight in ten. Most bulk selenides read about 0.7, as did Ge₂Sb₂Te₅, the best-measured film, while one laboratory's films and two Te-rich glasses mostly read high. It followed the changes among bulk Ge–Ga–Se glasses, but among like tellurides it did worse than assuming none. Other temperatures are unchecked, and many such glasses soften or crystallise below 600 K.", "at_300_k_w_per_m_k": 0.158, "along_x_y_and_z_at_300_k_w_per_m_k": [0.15, 0.21, 0.114], "by_temperature_w_per_m_k": {"100 K": 0.125, "150 K": 0.14, "200 K": 0.149, "250 K": 0.154, "300 K": 0.158, "400 K": 0.162, "500 K": 0.164, "600 K": 0.165}}, "dielectric_response": {"method": "Perturbation theory in r²SCAN+rVV10 by our DFT code, on one shifted k-point, with the ions' part from the harmonic modes at Γ. One soft mode can dominate that part in a cell.", "known_error": "These weren't checked against measurements, and defect levels in a quenched cell's gap can inflate them. In 99 chalcogenide cells the electronic constant was a median 6% above that of a method in VASP, and the static one 9%.", "electronic_dielectric_constant": 5.48, "static_dielectric_constant": 7.0, "mean_born_charges_e": {"Se": -1.18, "Si": 1.57}}, "run_times": ["r²SCAN+rVV10 relaxation, perturbation theory with a field and Allen–Feldman sums in our DFT code (100 atoms): 782 s on 16 vCPUs (AMD EPYC)."]}